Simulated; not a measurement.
{"formula": "La3Ga4Al7", "space_group": "C2/m", "property": "pair of antisites", "of": {"defect": "Al and Ga on each other's sites", "charge": 0}, "method": {"name": "r²SCAN supercell, relaxed in a fixed cell", "program": "dft", "known_error": "It wasn't checked against measurement; in our tests larger cells changed it by up to 0.52 eV, and may change it by more where the two atoms aren't neighbours or leave their sites."}, "notes": ["Two nearby atoms of unlike elements, from among Al, Ga and La, were exchanged in a supercell of 56 atoms that repeats every 10.5 Å, and all atoms were relaxed in the fixed cell.", "An element's sites are numbered in the order in which the structure lists them."], "values": {"energy_to_exchange_two_nearby_atoms_eV": 0.06}, "structure": {"cell": {"a": 16.401, "b": 4.367, "c": 10.017, "beta": 126.72}, "sites": [["La", "2a", 0, 0, 0], ["La", "4i", 0.3175, 0, 0.3141], ["Ga", "4i", 0.1341, 0, 0.8595], ["Ga", "4i", 0.3355, 0, 0.7118], ["Al", "2c", 0, 0, 0.5], ["Al", "4i", 0.146, 0, 0.4164], ["Al", "4i", 0.3326, 0, 0.9727], ["Al", "4i", 0.4949, 0, 0.7124]], "relaxed_in": "r²SCAN", "starting_structure": "a calculated one from the Alexandria database"}, "ground_state": {"method": "r²SCAN", "program": "dft", "energy_above_hull_meV_per_atom": 33, "magnetic_order": "none"}, "notes_on_the_results": {"notes": ["The cheapest pair is Al3–Ga1 (2.61 Å), whose exchange takes 0.06 eV.", "The mean distance to the atoms that were nearest to each site goes from 2.66 to 2.66 Å with Ga on Al3's site (3 Ga and 2 Al) and from 2.76 to 2.76 Å with Al on Ga1's site (5 Al and 1 Ga, which end at 2.62 to 2.87 Å).", "A learned potential (PET-OMat) gave DFT its first guesses, and found no other low minimum by pushing the atoms around this pair, leaving aside any in which it goes back. Also relaxed: Al3–Ga1 (2.73 Å), 0.01 eV higher; Al3–Ga2 (2.64 Å), 0.08 eV higher; Al2–Ga1 (3.68 Å), 0.10 eV higher; Al1–Ga1 (2.89 Å), 0.12 eV higher; Al2–Ga2 (2.64 Å), 0.12 eV higher; Al2–Ga2 (2.72 Å), 0.12 eV higher; Al1–Ga2 (4.56 Å), 0.16 eV higher; Al4–Ga1 (2.85 Å), 0.17 eV higher; Al1–Ga2 (4.84 Å), 0.17 eV higher; Al4–Ga2 (2.61 Å), 0.20 eV higher. Part of that comparison is only on the relaxation's coarser k-points. Further pairs were relaxed only with that potential, which puts Al1–La2 (3.24 Å), Al4–La2 (3.24 Å), Al3–La2 (3.26 Å) and 11 more higher, though it can misrank them."]}, "run_times": {"this_property": ["The learned potential PET-OMat, relaxations of a supercell with an antisite pair (56 atoms, 25 defect positions): 46 s on 16 vCPUs (Intel Xeon).", "r²SCAN relaxation in a fixed cell, 12 runs (56 atoms, 18 k-points): from 26 s (4 steps) to 2.3 min (5 steps) on 16 vCPUs, summing to 9.5 min.", "r²SCAN single point, 8 runs: from 47 s (14 atoms, 576 k-points) to 8.4 min (56 atoms, 144 k-points) on 16 vCPUs, summing to 32 min.", "r²SCAN single point (14 atoms, 72 k-points): 25 s on 4 vCPUs (Intel Xeon).", "Together these used 11 vCPU-hours.", "Its runs, timed or not, include those on the perfect crystal."]}}